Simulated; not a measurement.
{"step": "Ni(cyclo[CCHCHCHCH])(Cp)* → Ni(Cp)* + cyclo[CCHCHCHCH]*", "abbreviations": {"Cp": "cyclopentadienyl, C5H5"}, "face": "NiAl(110)", "about": "Part of a network of reactions for the thermal atomic layer deposition of NiAl on itself. The slab was cut from the crystal at rev-vdW-DF2's lattice (a = 2.881 Å), and is 6.2 Å thick, with its lowest 50% of atoms held and Al and Ni outermost. In rev-vdW-DF2 it had the lowest surface energy of 8 endings of 5 low-index faces that aren't polar, each in its smallest cell, at chemical potentials midway between those of the film's equilibria with its two neighbouring solids. In rev-vdW-DF2's tests of this slab with Cl, CO and an adatom, a finer k-mesh than the energies' moved an energy of adsorption by up to 0.02 eV (1.2%), a wider cell (where the site was the same) by 0.01 eV (1.1%), and more held layers by 0.04 eV (2.9%), where the percentages are of those energies' mean size.", "method": "Plane-wave PAW DFT in our DFT code. rev-vdW-DF2 made the structures and vibrations, from starts that learned potentials proposed, and r²SCAN+rVV10, optB88-vdW and RPBE are single points on those structures. optB88-vdW is close kin to rev-vdW-DF2, so their agreement shows little, and RPBE has no dispersion, so it binds large fragments too weakly. A star marks what is adsorbed. Each fragment is alone in its cell on a clean face, where a film that grows is crowded and rough. Energies are electronic, with no zero-point energy unless they say so. The slab is Al56Ni56, with its lowest 56 atoms held, in a cell of 1.64 nm² by 25 Å, with a dipole correction. Its k-mesh is 2×2 shifted for structures and 3×3 for energies, which are extrapolated from a Gaussian smearing of 0.2 eV. Each energy had a search for lower electronic states. rev-vdW-DF2's also tested for a magnet, and the other methods have spin only where it found one. Wavenumbers are with the slab held still, so by the reduced mass the stretch of a bond to one of its atoms is too low, by up to about half where that atom is much the lighter. Reactants and products are each at their lowest found, and apart, from runs that aren't among those timed here. Atoms count as bonded within 1.22 times the sum of their covalent radii plus 0.1 Å, and hollows of different stacking aren't told apart.", "search": "The learned potential PET-MAD began 32 scans, and refined the lowest, which it also tried at 24 other places. Another learned potential climbed from 32 copies of the lowest tops. DFT tried 3 of the lowest paths, and a lower one may exist. Moves between sites and conformers are taken to be faster than the step. One calculator jumped between all these structures, which is the likely cause of any warning on its trajectory's energy.", "known_errors": ["Against 15 barriers of small molecules on Ru, Rh, Ir and NiAl, derived from measurements (three are those of functionals that match molecular beams, one of them RPBE), the mean absolute error was 0.41 eV (46% of the mean size) in rev-vdW-DF2, 0.50 (55%) in r²SCAN+rVV10, 0.35 (39%) in optB88-vdW and 0.16 (18%) in RPBE. On average rev-vdW-DF2 put the 7 from the gas 0.56 eV (77%) too low, the 5 splittings on the surface 0.29 eV (31%) too low and the 3 recombinations 0.28 eV (22%) too high. In rev-vdW-DF2, 29 differences between them of over 0.2 eV (0.87 on average) were 58% off, and 86% had the right sign. So rev-vdW-DF2 missed our pass mark (0.2 eV and 25%, with differences under 50% off and 85% right in sign). RPBE met it. Trends between faces are barely tested. No measured case had a halogen, a precursor or a large ligand, or was on Mo or a silicide.", "In all 26 whole reactions that were checked against tabulated enthalpies (of metal halides, carbonyls and RuO₄), all four methods put the way from the gaseous precursor to the film too far uphill, by a mean 1.6 to 1.9 eV a molecule (47% to 57% of the mean size). Their spread doesn't show this error, and how it's shared among the steps is unknown.", "A random 162 steps were searched again on PET-MAD alone, about three times as hard and from another seed. In rev-vdW-DF2 its top was over 0.1 eV lower (about 14% of a typical barrier) in 24, and that much higher in 11. Only 10 of the lower ones were converged saddles that lead to the products, and those were at most 0.5 eV lower.", "As a test of the program alone, VASP made r²SCAN+rVV10 single points on the same structures for 1099 steps of smaller fragments without spin. Its barriers differed from our DFT code's by a mean 0.004 eV (0.6% of their mean size), and by at most 0.03."], "outcome": "The top is a saddle that was converged on DFT's forces, with a negative curvature along its mode. DFT relaxations from its two sides gave the structures before and after it. Those could stop at 0.05 eV/Å, so either may be a shelf and no true minimum.", "top_above_the_reactants_eV": {"r²SCAN+rVV10": 0.52, "optB88-vdW": 0.37, "RPBE": 0.33}, "reaction_energy_eV": {"rev-vdW-DF2": -0.1, "r²SCAN+rVV10": -0.05, "optB88-vdW": -0.18, "RPBE": -0.23, "range": "0.18 eV, 129% of their mean size (0.13 eV without RPBE)", "signs": "agree"}, "rates": {"about": "By transition-state theory, at kT/h over the highest in free energy of the top and the two sides, with no tunnelling, diffusion or count of equivalent paths. Where two fragments meet, a constant is per site, and is to be multiplied by both coverages. The adsorbate's atoms vibrate harmonically on a rigid slab, with imaginary modes and those under 50 cm⁻¹ raised to that, which understates the entropy of what is loosely bound.", "°C": [200, 300, 400], "forward": {"rev-vdW-DF2_zero_point_change_to_the_top_eV": -0.01, "rev-vdW-DF2_prefactor_over_the_top_at_300_°C_per_s": "3.0e+12", "log10_rate_constant_per_s": {"rev-vdW-DF2": [7.6, 8.5, 9.1], "r²SCAN+rVV10": [7.0, 8.0, 8.7], "optB88-vdW": [8.7, 9.4, 9.8], "RPBE": [9.1, 9.7, 10.1], "range": [2.1, 1.7, 1.4], "range_without_RPBE": [1.7, 1.4, 1.1]}}, "backward": {"rev-vdW-DF2_zero_point_change_to_the_top_eV": 0.0, "rev-vdW-DF2_prefactor_over_the_top_at_300_°C_per_s": "1.9e+12", "log10_rate_constant_per_s": {"rev-vdW-DF2": [6.3, 7.3, 8.1], "r²SCAN+rVV10": [6.2, 7.2, 8.0], "optB88-vdW": [6.5, 7.5, 8.2], "RPBE": [6.3, 7.4, 8.1], "range": [0.3, 0.3, 0.2], "range_without_RPBE": [0.3, 0.3, 0.2]}}}, "in_rev-vdW-DF2": {"apart": {"Ni(cyclo[CCHCHCHCH])(Cp)*": "Ni to 2 Al and 2 Ni; C to 1 Al and 1 Ni (×2); C to 1 Ni; C to 1 Al", "Ni(Cp)*": "Ni to 2 Al and 2 Ni", "cyclo[CCHCHCHCH]*": "C to 1 Al; C to 1 Ni (×2)"}, "along_the_path": {"before": {"eV_against_the_top_on_the_structures_mesh": -0.29, "parting_Ni1–C12_Å": 1.98, "bonded": "Ni to 2 Al and 1 Ni; C to 1 Ni (×2); C to 1 Al"}, "top": {"eV_against_the_top_on_the_structures_mesh": 0.0, "parting_Ni1–C12_Å": 2.77, "bonded": "Ni to 2 Al and 2 Ni; C to 1 Al and 1 Ni; C to 1 Al; C to 1 Ni"}, "after": {"eV_against_the_top_on_the_structures_mesh": -0.02, "parting_Ni1–C12_Å": 3.21, "bonded": "Ni to 2 Al and 2 Ni; C to 1 Al and 1 Ni; C to 1 Al; C to 1 Ni"}}, "at_the_top": {"bonds_to_the_slab_Å": {"Ni1–Al(s)": [2.31, 2.36], "Ni1–Ni(s)": [2.52, 2.76], "C12–Ni(s)": [1.96], "C12–Al(s)": [2.26], "C13–Al(s)": [2.23], "C19–Ni(s)": [2.12]}, "own_bonds_Å": {"Ni1–C2": 2.1, "Ni1–C4": 2.08, "C2–C4": 1.44, "Ni1–C6": 2.14, "C4–C6": 1.43, "Ni1–C8": 2.18, "C6–C8": 1.42, "Ni1–C10": 2.15, "C2–C10": 1.42, "C8–C10": 1.43, "C12–C13": 1.46, "C13–C15": 1.44, "C15–C17": 1.38, "C12–C19": 1.47, "C17–C19": 1.44}, "bader_charge_e": -1.55, "bader_charges_e": {"Ni1": -0.4, "C2": -0.11, "C4": -0.11, "C6": -0.1, "C8": -0.08, "C10": -0.09, "C13": -0.33, "C15": -0.05, "C17": -0.08, "C19": -0.16}, "work_function_eV": {"clean": 4.87, "with_it": 4.43}, "d_band_centre_of_the_bonded_atoms_when_clean_eV": -1.54, "largest_move_of_a_slab_atom_Å": 0.28, "wavenumbers_cm-1": "9 60 65 80 87 111 137 153 179 198 224 280 284 326 358 562 568 571 593 689 714 749 783 788 805 808 809 810 812 870 873 889 984 986 996 1011 1034 1040 1043 1086 1105 1107 1240 1243 1274 1316 1323 1352 1397 1414 1451 3059 3083 3109 3126 3127 3130 3140 3143 3152", "structure_Å": "Ni1 0.00 0.00 1.70; C2 0.64 1.46 3.08; H3 1.23 2.34 2.83; C4 -0.79 1.36 3.06; H5 -1.48 2.17 2.80; C6 -1.16 0.05 3.50; H7 -2.17 -0.32 3.61; C8 0.04 -0.66 3.78; H9 0.11 -1.69 4.12; C10 1.15 0.20 3.52; H11 2.20 -0.06 3.62; C12 0.37 -2.73 1.52; C13 1.22 -3.71 2.19; H14 2.30 -3.63 2.27; C15 0.41 -4.58 3.00; H16 0.80 -5.40 3.60; C17 -0.91 -4.23 2.83; H18 -1.77 -4.68 3.33; C19 -0.99 -3.11 1.93; H20 -1.78 -2.37 2.06; Al(s) 1.22 0.91 -0.04; Al(s) -1.36 -0.75 -0.07; Ni(s) -1.19 1.70 -0.12; Ni(s) 0.95 -1.62 0.02; Al(s) 1.18 -4.23 0.03; Ni(s) -1.28 -3.39 -0.15"}}, "notes": ["Whatever has over nine atoms other than H is in a wider cell than the rest. Each energy is taken against its own cell's clean slab."], "doubts": ["Some of these results are doubtful; see the notes after them."], "notes_on_the_results": {"doubts": ["Ni(cyclo[CCHCHCHCH])(Cp)* has a ring that lies on the slab, and holds its Ni by only one carbon, so it's well on the way to splitting.", "On a rigid slab the saddle has no imaginary mode, so its lowest one is left out of the rates."]}, "run_times": ["a search for a fragment's poses with the learned potential PET-MAD (132 atoms): 593 s on 16 vCPUs (AMD EPYC).", "a search for a step's saddles with the learned potential PET-MAD (132 atoms): 819 s on 16 vCPUs (AMD EPYC).", "rev-vdW-DF2 search for a saddle and its ends in our DFT code, with the learned potential PET-MAD choosing the steps, 2 runs (132 atoms): 465 to 1,647 s each on 16 vCPUs (AMD EPYC).", "rev-vdW-DF2 relaxation of a slab in our DFT code (112 atoms): 39 s on 16 vCPUs (AMD EPYC).", "rev-vdW-DF2 single point on a slab in our DFT code, with a search for lower electronic states, 3 runs (112 to 132 atoms): 30 to 350 s each on 16 vCPUs (AMD EPYC).", "r²SCAN+rVV10 single point on a slab in our DFT code, with a search for lower electronic states, 2 runs (112 to 132 atoms): 181 to 280 s each on 16 vCPUs (AMD EPYC).", "optB88-vdW single point on a slab in our DFT code, with a search for lower electronic states, 2 runs (112 to 132 atoms): 49 to 88 s each on 16 vCPUs (AMD EPYC).", "RPBE single point on a slab in our DFT code, with a search for lower electronic states, 2 runs (112 to 132 atoms): 39 to 63 s each on 16 vCPUs (AMD EPYC).", "searches for saddles and their ends with a learned potential, and not DFT (132 atoms): 27 s on one shared H100.", "rev-vdW-DF2 force constants of an adsorbate by finite differences in our DFT code, 4 runs (132 atoms): 744 to 852 s each on 16 vCPUs (AMD EPYC)."]}